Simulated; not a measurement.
{"subject": "A step of wet etching: the Si–H bond of SiH₂F–H, attacked in water by HO₂⁻, as an oxidant, with 3 further water molecules", "context": "The molecule can be a dissolved product of etching. The etchant is met in the SC-1 clean. Clusters and etchants are crossed systematically, so this needn't be a workable etch, and one step's rate isn't a film's etch rate.", "cluster_smiles": "F[SiH2:1][H:2]", "etchant_smiles": "[O-:3][OH:4]", "numbered_atoms": "1 is the centre, 2 leaves it, and 3 or an atom like it attacks, and parts from 4. Protons on N, O, S and halogens are free to move, so the names are of the starting forms.", "total_charge": -1, "method": {"search": "A learned potential (OrbMol-v2), with a correction for the solvent that we fitted to DFT, searched at random for the complexes, intermediates and saddles, with protons passing directly or by way of the other molecules. It kept only paths on which the named etchant breaks the named bond, though a water may bind the centre too, and which leave the cluster's other bonds whole. So an attack by another of the molecules, on another bond or on a capping group may be faster. Most of that search ran on a quicker network that we taught to copy the potential, which then refined the lowest. All structures are closed shells, so no path by way of radicals, or of the solid's own electrons and holes, was searched.", "structures_and_vibrations": "B3LYP-D4 in PySCF, in a C-PCM continuum of water with SMD's radii (but at least 2 Å for metals), then converged the lowest candidates, followed each saddle downhill to both its ends by relaxations in short steps, and gave the vibrations, by differences of its forces. Its basis is def2-SVP on H to F, and def2-TZVP on heavier atoms without the main groups' f functions, with diffuse functions on N, chalcogens and halogens. Every structure, vibration and energy here is from DFT or beyond. ", "energies": "Final energies are single points by PySCF, in the def2-TZVPD basis with density fitting, in SMD's continuum of water at 25 °C, with SMD18's radii for Br and I and at least 2 Å for each metal. Elements past Kr have def2's scalar-relativistic core potentials, and there is no other relativity, no spin–orbit coupling and no counterpoise correction. The second continuum is C-PCM, with 1.2 times the van der Waals radii (1.32 Å for H, and at least 2.4 Å for metals) and no surface tensions. The values in a vacuum are on the same structures. There most ions with two or more negative charges don't bind their last electrons, which only the basis holds in. CCSD(T) is a composite estimate of its basis limit in a vacuum, with ωB97M-V's solvation energy added: Hartree–Fock in quadruple zeta, MP2's correlation extrapolated from triple and quadruple zeta (both by PySCF), and Psi4's DLPNO-CCSD(T) less its local MP2 in triple zeta, with its normal cut-offs, but for a tight one on pairs and looser ones on triples. The bases are jun-cc-pV(n+d)Z for H, B to F and Al to Cl, cc-pwCVnZ for the d block, and aug-cc-pwCVnZ less its highest diffuse shell for the heavier p block, with core potentials from Cu on. The d block's outer cores and the heavier p block's d shells are correlated, and other cores are frozen. On 14 small reactions of ours, the local approximation was 0.014 eV (0.6% of their mean size) from canonical CCSD(T) on average, and at most 0.04 eV (3%), and bound every complex a little too weakly. ωB97M-V was repeated in def2-QZVPPD, as a check of the basis. Psi4 repeated ωB97M-V as a second code, with PCMSolver's IEF-PCM on the same spheres, in the median of five tilings. It began from PySCF's orbitals in a small basis, and took from PySCF SMD's surface tensions and any core potentials' integrals.", "charges_and_bond_orders": "Charges, Wiberg's bond orders (both in intrinsic atomic orbitals) and frontier levels are ωB97M-V's in SMD. Atoms are numbered by their lines in that point's own structure, and angles are in degrees.", "free_energies": "A free energy adds to each method's energy the zero-point and thermal terms of a rigid rotor and harmonic oscillator, with Grimme's free-rotor entropy for soft modes, at 1 mol/L. Each state is the lowest arrangement that was found for it, with no symmetry number or entropy of conformers, so values are for one bond. Changes of conformer and of hydrogen bonds, the moves of protons away from an intermediate's centre or within the reactants' and products' complexes, and a metal's uptake of water are all taken to be fast.", "barriers_and_rates": "The barrier is the largest rise in free energy along the path, from the separate reactants, their complex, or any intermediate that is reached before that rise's top. B3LYP-D4, with estimated thermal terms, judges which minima off the path are so reached. But where such a minimum seemed deep enough to raise the barrier, and its way in lay within about 30 kJ/mol of that top, ωB97M-V at 25 °C settles it for all methods. Every method's barrier is along the path that is lowest by ωB97M-V, which needn't be its own lowest. Rates are Eyring's, with no tunnelling or recrossing. The continuum is that of pure water at 25 °C at every temperature, which is a rough stand-in for a hot or concentrated bath, and its own entropy is counted in the energy. Bringing molecules together costs a gas's entropy here, so a barrier from the separate reactants probably grows too fast with temperature, by roughly 15 kJ/mol in 100 K, and these rates give no reliable activation energy."}, "known_errors": "These calculations missed their check against measurements, in every method. On 31 measured rates of molecules in water, ωB97M-V's barriers are 13 kJ/mol (17%) off on average, which is over a hundredfold in rate. It orders 49 of 53 clearly different pairs of molecules' rates rightly, but its differences are about as far off as the measured ones are large. Against 19 etch rates of Si, Ge and their compounds, each taken as one site's barrier, it's 27 kJ/mol (30%) off, and orders only 16 of 21 clear pairs rightly, so it doesn't predict selectivities. Its 22 activation energies are 30 kJ/mol (51%) too low on average. No molecule tested an oxidation, fluoride's attack on Si, or any bond of Si or Ge but Si–O, and nothing tested HfO₂, ZrO₂, a low-k film or any III–V compound but AlN. For Si–Si and Si–H bonds, ωB97M-V's barriers are 4 kJ/mol (5%) off on average against five etch rates of silicon, in baths with no oxidant. In our oxidations by peroxides, ωB97M-V is on average 14 kJ/mol (about 12% of the barrier) above CCSD(T) at 100 highest saddles whose O–O is over 1.7 Å, by up to 49, but on average level with it at 292 shorter ones. So a barrier with a long O–O is probably too high, and its choice between two mechanisms with unlike O–O lengths is unreliable. The products' complex is the lowest oxidised form that was found, which may lie further steps beyond the last saddle. In our own tests, three new searches in place of the one, with an earlier and less thorough way of following them up, moved 102 barriers by 4 kJ/mol (6%) on average, 13 of them by over 10, and by at most 26. Converging and vibrating the structures again in a triple-zeta basis on every atom moved 21 smaller cases' barriers by 1.2 kJ/mol (1.4%) on average, and by at most 4. The forces leave out the grid's response. Adding it, on a finer grid, moved 34 structures' free energies by 0.3 kJ/mol on average (0.4% of a typical barrier), and by at most 3.", "separate_reactants": {"about": "The zero of every level is the cluster alone at 1 mol/L, and the etchant together with its waters at 1 mol/L, each in the continuum. The etchant's waters are arranged as in a further search, for forms with fewer hydrogen bonds, whose softer vibrations lower the free energy. ", "cluster": {"centre": "Si2", "centre's_charge": 1.12, "centre's_neighbours": [{"atoms": "Si2–H3", "group": "H, which leaves", "length_ang": 1.477, "bond_order": 0.92, "charge": -0.17}, {"atoms": "Si2–F1", "group": "F", "length_ang": 1.632, "bond_order": 0.61, "charge": -0.6, "hydrogen_bonds_accepted": 0, "angle_from_the_leaving_atom": 107}, {"atoms": "Si2–H4", "group": "H", "length_ang": 1.477, "bond_order": 0.92, "charge": -0.17, "angle_from_the_leaving_atom": 112}, {"atoms": "Si2–H5", "group": "H", "length_ang": 1.477, "bond_order": 0.92, "charge": -0.17, "angle_from_the_leaving_atom": 112}], "highest_filled_eV": -11.943, "lowest_empty_eV": 1.063}, "etchant_with_its_waters": {"molecules": "HO₂⁻ + 3 H₂O", "highest_filled_eV": -8.871, "imaginary_modes_counted_as_real_per_cm": ["54i"]}}, "mechanism": "oxidation in several steps", "lowest_path_found": [{"point": "saddle 1", "what": "Between the two ends of its descents, Si2–O4 forms.", "unstable_mode_per_cm": "36i", "that_mode_mostly_changes": ["Si2–O4"], "free_energy_at_25_C_kJ_per_mol": {"ωB97M-V": 33.3, "PBE0-D3(BJ)": 38.4, "r²SCAN-D4": 31.4, "LC-ωPBE-D3(BJ)": 39.2, "CCSD(T)": 35.1, "ωB97M-V in C-PCM": 36.2}, "energy_without_thermal_terms_by_ωB97M-V_kJ_per_mol": -23.2, "centre": "Si2", "centre's_charge": 1.08, "centre's_neighbours": [{"atoms": "Si2–H3", "group": "H, which leaves", "length_ang": 1.473, "bond_order": 0.92, "charge": -0.18}, {"atoms": "Si2–F1", "group": "F", "length_ang": 1.639, "bond_order": 0.6, "charge": -0.59, "hydrogen_bonds_accepted": 1, "angle_from_the_leaving_atom": 110}, {"atoms": "Si2–O4", "group": "O(O)", "length_ang": 2.716, "bond_order": 0.09, "charge": -0.54, "hydrogen_bonds_accepted": 3, "angle_from_the_leaving_atom": 76}, {"atoms": "Si2–H9", "group": "H", "length_ang": 1.488, "bond_order": 0.89, "charge": -0.19, "angle_from_the_leaving_atom": 108}, {"atoms": "Si2–H10", "group": "H", "length_ang": 1.472, "bond_order": 0.92, "charge": -0.17, "angle_from_the_leaving_atom": 116}]}, {"point": "intermediate 1", "what": "an adduct", "molecules": "SiH₄O₂F⁻ + 3 H₂O", "free_energy_at_25_C_kJ_per_mol": {"ωB97M-V": -22.4, "PBE0-D3(BJ)": -21.8, "r²SCAN-D4": -23.2, "LC-ωPBE-D3(BJ)": -18.8, "CCSD(T)": -16.3, "ωB97M-V in C-PCM": -31.1}, "energy_without_thermal_terms_by_ωB97M-V_kJ_per_mol": -92.1, "centre": "Si2", "centre's_charge": 1.08, "centre's_neighbours": [{"atoms": "Si2–H3", "group": "H, which leaves", "length_ang": 1.491, "bond_order": 0.89, "charge": -0.23}, {"atoms": "Si2–F1", "group": "F", "length_ang": 1.76, "bond_order": 0.42, "charge": -0.7, "hydrogen_bonds_accepted": 0, "angle_from_the_leaving_atom": 92}, {"atoms": "Si2–O4", "group": "O(O)", "length_ang": 1.85, "bond_order": 0.47, "charge": -0.56, "hydrogen_bonds_accepted": 1, "angle_from_the_leaving_atom": 92}, {"atoms": "Si2–H9", "group": "H", "length_ang": 1.492, "bond_order": 0.88, "charge": -0.24, "angle_from_the_leaving_atom": 117}, {"atoms": "Si2–H10", "group": "H", "length_ang": 1.495, "bond_order": 0.87, "charge": -0.23, "angle_from_the_leaving_atom": 122}]}, {"point": "saddle 2", "what": "Between the two ends of its descents, H3–O4 forms, Si2–H3 breaks, O4–O5 breaks and H12 moves from O6 to O5.", "unstable_mode_per_cm": "695i", "that_mode_mostly_changes": ["H3–O4"], "free_energy_at_25_C_kJ_per_mol": {"ωB97M-V": 50.6, "PBE0-D3(BJ)": 32.9, "r²SCAN-D4": -3.0, "LC-ωPBE-D3(BJ)": 74.1, "CCSD(T)": 37.5, "ωB97M-V in C-PCM": 45.3}, "energy_without_thermal_terms_by_ωB97M-V_kJ_per_mol": -10.9, "centre": "Si2", "centre's_charge": 1.2, "centre's_neighbours": [{"atoms": "Si2–H3", "group": "H, which leaves", "length_ang": 1.623, "bond_order": 0.53, "charge": -0.16}, {"atoms": "Si2–F1", "group": "F", "length_ang": 1.68, "bond_order": 0.5, "charge": -0.65, "hydrogen_bonds_accepted": 0, "angle_from_the_leaving_atom": 160}, {"atoms": "Si2–O4", "group": "O(O)", "length_ang": 1.697, "bond_order": 0.66, "charge": -0.58, "hydrogen_bonds_accepted": 1, "angle_from_the_leaving_atom": 62}, {"atoms": "Si2–H9", "group": "H", "length_ang": 1.49, "bond_order": 0.86, "charge": -0.22, "angle_from_the_leaving_atom": 94}, {"atoms": "Si2–H10", "group": "H", "length_ang": 1.489, "bond_order": 0.85, "charge": -0.23, "angle_from_the_leaving_atom": 94}], "other_changing_bonds": [{"atoms": "H3–O4", "length_ang": 1.7, "bond_order": 0.23}, {"atoms": "O4–O5", "length_ang": 1.728, "bond_order": 0.67}], "other_imaginary_modes_counted_as_real_per_cm": ["34i"]}, {"point": "the products' complex", "molecules": "SiH₂OF⁻ + 4 H₂O", "free_energy_at_25_C_kJ_per_mol": {"ωB97M-V": -448.4, "PBE0-D3(BJ)": -444.1, "r²SCAN-D4": -449.1, "LC-ωPBE-D3(BJ)": -444.1, "CCSD(T)": -459.0, "ωB97M-V in C-PCM": -452.8}, "energy_without_thermal_terms_by_ωB97M-V_kJ_per_mol": -519.8, "centre": "Si2", "centre's_charge": 1.42, "centre's_neighbours": [{"atoms": "Si2–H3", "group": "H(O), which leaves", "length_ang": 4.121, "bond_order": 0, "charge": 0.4}, {"atoms": "Si2–F1", "group": "F", "length_ang": 1.647, "bond_order": 0.57, "charge": -0.62, "hydrogen_bonds_accepted": 0}, {"atoms": "Si2–O4", "group": "O", "length_ang": 1.586, "bond_order": 0.98, "charge": -1.05, "hydrogen_bonds_accepted": 3}, {"atoms": "Si2–H9", "group": "H", "length_ang": 1.487, "bond_order": 0.85, "charge": -0.24}, {"atoms": "Si2–H10", "group": "H", "length_ang": 1.487, "bond_order": 0.84, "charge": -0.24}]}], "barrier": {"at_25_C_kJ_per_mol": {"ωB97M-V": 73.0, "PBE0-D3(BJ)": 54.8, "r²SCAN-D4": 36.5, "LC-ωPBE-D3(BJ)": 93.0, "CCSD(T)": 53.9, "ωB97M-V in C-PCM": 76.4}, "range_over_the_methods_kJ_per_mol": 56.5, "that_range_as_percent_of_ωB97M-V's_barrier": 77, "by_ωB97M-V_it_runs": "from intermediate 1 to saddle 2", "its_parts_by_ωB97M-V_kJ_per_mol": {"energy_in_a_vacuum": 58.8, "the_continuum": 22.4, "zero_point_energy": -8.8, "thermal_enthalpy": -0.3, "minus_T_times_entropy": 0.8}, "the_same_rise_by_the_structures'_B3LYP-D4_kJ_per_mol": 54.2, "the_same_rise_in_repeats_kJ_per_mol": {"ωB97M-V/def2-QZVPPD": 72.2, "ωB97M-V by Psi4": 72.9}}, "rates": [{"celsius": 25, "barrier_by_ωB97M-V_kJ_per_mol": 73.0, "log10_of_the_rate_per_second_with_1_mol_per_L_of_etchant": {"ωB97M-V": 0.0, "PBE0-D3(BJ)": 3.2, "r²SCAN-D4": 6.4, "LC-ωPBE-D3(BJ)": -3.5, "CCSD(T)": 3.4, "ωB97M-V in C-PCM": -0.6}, "log10_of_the_dilute_rate_constant_from_the_separate_reactants_by_ωB97M-V_L_per_mol_s": 3.9}, {"celsius": 80, "barrier_by_ωB97M-V_kJ_per_mol": 73.3, "log10_of_the_rate_per_second_with_1_mol_per_L_of_etchant": {"ωB97M-V": 2.0, "PBE0-D3(BJ)": 4.7, "r²SCAN-D4": 6.9, "LC-ωPBE-D3(BJ)": -0.9, "CCSD(T)": 4.9, "ωB97M-V in C-PCM": 1.5}}], "no_reactants'_complex": "By ωB97M-V at 25 °C, the lowest that was found lies above both the separate reactants and a saddle or held point that leads on from it, so it's left out, and the path starts from the separate reactants.", "other_minima": [{"point": "intermediate 2", "what": "an adduct", "molecules": "SiH₄OF⁻ + H₂O₂ + 2 H₂O", "free_energy_at_25_C_kJ_per_mol": {"ωB97M-V": -6.0, "PBE0-D3(BJ)": -6.1, "r²SCAN-D4": -5.1, "LC-ωPBE-D3(BJ)": -4.8, "CCSD(T)": 0.0, "ωB97M-V in C-PCM": -16.1}, "energy_without_thermal_terms_by_ωB97M-V_kJ_per_mol": -76.2, "centre": "Si2", "centre's_charge": 1.07, "centre's_neighbours": [{"atoms": "Si2–H3", "group": "H, which leaves", "length_ang": 1.488, "bond_order": 0.89, "charge": -0.23}, {"atoms": "Si2–F1", "group": "F", "length_ang": 1.776, "bond_order": 0.42, "charge": -0.71, "hydrogen_bonds_accepted": 0, "angle_from_the_leaving_atom": 90}, {"atoms": "Si2–O6", "group": "OH", "length_ang": 1.86, "bond_order": 0.47, "charge": -0.86, "hydrogen_bonds_accepted": 2, "angle_from_the_leaving_atom": 87}, {"atoms": "Si2–H9", "group": "H", "length_ang": 1.491, "bond_order": 0.89, "charge": -0.23, "angle_from_the_leaving_atom": 120}, {"atoms": "Si2–H10", "group": "H", "length_ang": 1.492, "bond_order": 0.89, "charge": -0.23, "angle_from_the_leaving_atom": 121}], "imaginary_modes_counted_as_real_per_cm": ["10i"]}], "net_reaction": {"about": "That bond's reaction with the neutral reagent, between separate molecules in the continuum with no explicit water, each at 1 mol/L but for water, which is pure. The path's own products may differ from these, as by taking up water. Against eight measured equilibria, ωB97M-V's net reactions are 28 kJ/mol (109%) too favourable for the four in which HF replaces a borate's OH, and 6 (47%) off on average for the rest.", "smiles": "F[SiH3] + OO >> O + O[SiH2]F", "free_energy_at_25_C_kJ_per_mol": {"ωB97M-V": -443.2, "PBE0-D3(BJ)": -437.0, "r²SCAN-D4": -440.3, "LC-ωPBE-D3(BJ)": -443.3, "CCSD(T)": -455.1, "ωB97M-V in C-PCM": -440.9}, "energy_without_thermal_terms_by_ωB97M-V_kJ_per_mol": -460.8}, "other_saddles_or_held_points": {"about": "These are the structures' own B3LYP-D4 energies, with no thermal terms, above the separate reactants. None is on the paths above.", "list": [{"between": ["intermediate 2", "an adduct"], "is_a_saddle": true, "energy_kJ_per_mol": -23.6, "changing_bonds_ang": ["O–H 1.13", "O–H 1.07", "O–H 1.42", "O–H 1.31"]}, {"between": ["intermediate 1", "an adduct"], "is_a_saddle": true, "energy_kJ_per_mol": -17.0, "changing_bonds_ang": ["O–H 1.04", "O–H 1.03", "O–H 1.55", "O–H 1.24", "O–H 1.54", "O–H 1.03", "O–H 1.50", "O–H 1.19"]}, {"between": ["the reactants' complex", "an adduct"], "is_a_saddle": false, "energy_kJ_per_mol": -16.1, "changing_bonds_ang": ["H–O 3.37"]}, {"between": ["the reactants' complex", "intermediate 2"], "is_a_saddle": false, "energy_kJ_per_mol": -15.0, "changing_bonds_ang": ["Si–O 3.37"]}, {"between": ["intermediate 1", "an adduct"], "is_a_saddle": true, "energy_kJ_per_mol": -11.2, "changing_bonds_ang": ["Si–O 2.57", "Si–O 2.91"]}]}, "starts_in_the_search": 8418, "series": ["Si–H, with H or F on the centre, in which what changes is the number of F groups on the centre", "SiH₂F–H with each etchant"], "structures_ang": {"the separate cluster": ["F 0.421 0.826 1.262", "Si -0.018 -0.035 -0.053", "H 1.134 -0.027 -0.979", "H -0.341 -1.401 0.409", "H -1.196 0.637 -0.639"], "saddle 1": ["F -2.136 -0.399 -1.315", "Si -2.151 -0.844 0.262", "H -1.299 -2.029 0.461", "O 0.359 0.066 -0.237", "O 0.707 -0.384 -1.585", "O -0.628 2.498 -0.686", "O 2.546 1.475 0.418", "O 1.496 -1.783 1.284", "H -3.568 -1.254 0.454", "H -1.880 0.290 1.160", "H -0.170 -0.452 -2.004", "H -0.250 1.587 -0.508", "H 0.138 3.090 -0.667", "H 1.741 0.933 0.178", "H 3.197 0.827 0.722", "H 0.867 -2.516 1.354", "H 1.032 -1.104 0.708"], "intermediate 1": ["F 2.819 -1.979 2.027", "Si 1.307 -1.138 1.705", "H 0.605 -1.909 2.771", "O -0.182 -0.082 1.411", "O -1.346 -0.871 1.040", "O -0.140 2.221 0.078", "O -0.888 1.486 -2.420", "O -1.132 -1.126 -1.668", "H 1.244 -1.701 0.324", "H 1.959 0.177 1.987", "H -1.252 -0.965 0.054", "H -0.168 1.364 0.593", "H -0.774 2.805 0.521", "H -0.148 1.674 -3.017", "H -0.600 1.828 -1.532", "H -1.009 -0.206 -2.016", "H -0.297 -1.579 -1.859"], "saddle 2": ["F 0.760 -1.752 1.374", "Si 1.653 -1.107 0.104", "H 2.366 -0.013 -0.859", "O 1.425 0.540 0.444", "O 0.424 0.930 1.797", "O -1.981 -0.052 1.133", "O -0.087 1.991 -1.491", "O -1.971 -0.104 -1.591", "H 2.934 -1.788 0.444", "H 0.888 -1.752 -0.999", "H 0.424 1.891 1.651", "H -1.084 0.307 1.388", "H -2.017 -0.935 1.530", "H 0.505 1.569 -0.836", "H -0.785 1.311 -1.623", "H -1.997 -0.159 -0.600", "H -1.456 -0.877 -1.867"], "the products' complex": ["F 0.478 2.389 -2.399", "Si 0.478 0.744 -2.315", "H -1.653 1.917 1.012", "O 0.191 0.248 -0.836", "O -0.369 -0.727 2.608", "O -0.729 1.696 1.203", "O -1.651 -1.539 0.041", "O 1.810 -1.029 0.826", "H 1.824 0.373 -2.828", "H -0.567 0.355 -3.299", "H 0.447 -0.952 2.108", "H -0.587 0.167 2.260", "H -0.407 1.212 0.389", "H -1.416 -1.465 0.985", "H -1.017 -0.902 -0.380", "H 1.249 -0.559 0.140", "H 1.919 -1.929 0.486"], "intermediate 2": ["F -2.818 -2.187 1.273", "Si -1.768 -0.763 1.122", "H -1.107 -1.375 -0.062", "O 2.110 -0.998 0.591", "O 1.936 0.287 1.228", "O -0.643 0.699 0.884", "O 2.029 -0.154 -1.972", "O -0.247 1.305 -1.688", "H -1.231 -1.005 2.492", "H -2.971 0.109 0.977", "H 0.942 0.446 1.138", "H -0.889 1.461 1.430", "H -0.431 1.144 -0.718", "H 2.125 -0.756 -0.377", "H 1.851 -0.858 -2.614", "H 1.197 0.388 -1.941", "H -0.084 2.257 -1.762"]}, "run_times": ["search by a learned potential (OrbMol-v2) plus a model of solvation, 2 runs (12 to 17 atoms): 329 to 1,097 s each on 16 vCPUs (AMD EPYC).", "convergence of saddles, with the descents to their ends, by B3LYP-D4 in C-PCM water, in PySCF, 7 runs (17 atoms): 163 to 701 s each on 4 vCPUs (AMD EPYC).", "relaxation of the lowest candidates by B3LYP-D4 in C-PCM water, in PySCF, 9 runs (3 to 17 atoms): 16 to 239 s each on 4 vCPUs (AMD EPYC, Intel Xeon).", "vibrations by B3LYP-D4 in C-PCM water, in PySCF, 6 runs (17 atoms): 123 to 237 s each on 16 vCPUs (AMD EPYC, Intel Xeon).", "search by a learned potential (OrbMol-v2) plus a model of solvation, 4 runs (3 to 6 atoms): 10 to 99 s each on 4 vCPUs (AMD EPYC).", "vibrations by B3LYP-D4 in C-PCM water, in PySCF, 5 runs (3 to 12 atoms): 7 to 170 s each on 4 vCPUs (AMD EPYC).", "def2-TZVPD single points in PySCF, in four functionals in SMD water, and in ωB97M-V also in C-PCM and a vacuum, 11 runs (3 to 17 atoms): 18 to 327 s each on 4 vCPUs (AMD EPYC, Intel Xeon).", "ωB97M-V/def2-QZVPPD single point in SMD water, in PySCF, 8 runs (5 to 17 atoms): 11 to 253 s each on 4 vCPUs (AMD EPYC, Intel Xeon)."]}